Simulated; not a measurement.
{"formula": "SrFeIrAs2", "space_group": "I-4m2", "property": "magnetocrystalline anisotropy and orbital moments", "method": {"name": "r²SCAN with spin–orbit coupling, in the projected form, by second variation, summed by tetrahedra", "program": "dft", "known_error": "On 20 ferromagnetic metals in our tests, given their measured structures and orders, it had the measured easy direction for 16 and the anisotropy constant within a factor of two for 10, but another order can reverse its sign. r²SCAN has no unique form for spins that can tilt. On 60 random magnets with small cells, in the DFT code but with smearing, older PAW data and coarser k-meshes, the spin–orbit part in its multicollinear form, which we trust less, differed from the projected form's by a median of 21%, and had the other sign for 6. In the projected form, second variation came within 10% of self-consistent runs for 56 of the 58 of those that had both."}, "notes": ["In the calculated order, spins are opposed in all of the Fe–Fe pairs at 4.03 Å and in none at 5.70 Å. The real crystal's pattern can be another.", "With so heavy an element, second variation can be a third off a self-consistent result.", "The anisotropy is for 0 K, and includes the dipolar energy. We haven't tested the orbital moments against measurements.", "The remaining notes are on the crystal's structure and ground state.", "r²SCAN puts the magnetic metals Cr, Fe and Co too low in energy beside many of their compounds, so one that has been made can seem unstable, most of all where that element is among its competing phases.", "r²SCAN can give a metal moments that are too large, or that the real one lacks, and can choose the wrong order."], "values": {"anisotropy_constant_MJ_per_m3": 12.6, "anisotropy_energy_meV_per_magnetic_atom": 7.8, "easy_axis": "c", "hard_axis": "[1 −1 0]", "direction_is_clear_of_the_k_point_error": true, "orbital_moments_μB": {"spins along c": {"Fe": 0.003}, "spins along [110]": {"Fe": 0.091}}}, "structure": {"cell": {"a": 4.028, "c": 12.27}, "sites": [["Sr", "2a", 0, 0, 0], ["Fe", "2c", 0, 0.5, 0.25], ["Ir", "2d", 0, 0.5, 0.75], ["As", "4e", 0, 0, 0.3631]], "relaxed_in": "r²SCAN", "starting_structure": "a calculated one from the Open Quantum Materials Database"}, "ground_state": {"method": "r²SCAN", "program": "dft", "energy_above_hull_meV_per_atom": 108, "magnetic_order": "antiferromagnetic"}, "notes_on_the_results": {"notes": ["Spin–orbit coupling is added to the collinear state by second variation. In r²SCAN the spin moments within atomic spheres are Fe ±2.86 μB.", "The easiest direction is c. Spins along [110] cost 7.84 meV per magnetic atom more, and along [1 −1 0], the hardest, 9.31. The barrier between the first two is K = 12.63 MJ/m³, to within about 0.25 from the k-points and how they are summed. The order has less symmetry than the crystal, and this is for the domain whose spins are reversed by the shortest step along [1 −1 1] and kept by that along [111].", "In meV per magnetic atom, the energy along [110] less that along c is made of +8.14 from spin–orbit coupling in second variation with smearing, −0.31 from removing the smearing and +0.01 from the dipolar fields between the atoms (without a sample's shape). Half the change in each element's spin–orbit energy is Sr +0.03, Fe −0.28, Ir +8.63, As −0.88. That splits what two elements cause together equally between them, and would add up to the first part if second order were exact.", "Orbital moments are means over a site's atoms, projected on orthogonalised (Löwdin) atomic orbitals, in second variation, and positive where parallel to the atom's spin.", "The dipolar part is summed over the spin density of the run without spin–orbit coupling. It leaves out each atom's field on itself, taking an atom to be all the points that lie nearest to it.", "In its projected form, r²SCAN sees the spin density only along the direction that is being tested, so a tilt of the spins away from that direction has no exchange field.", "The finest k-mesh has 2,048 points. The directions' energies are summed on it by tetrahedra, which have no smearing but converge more slowly with the k-mesh. The density, the spin and orbital moments and the elements' shares have a Gaussian smearing of 0.1 eV. The PAW data and the cutoff, of 627 eV, are the defaults of the DFT code."]}, "run_times": {"this_property": ["r²SCAN single point (10 atoms, 256 k-points, spin-polarised): 35 s on 8 vCPUs (Intel Xeon).", "NumPy and SciPy, dipolar sum over the spin density: 5 s on 8 vCPUs (Intel Xeon).", "r²SCAN single point with force-theorem magnetic anisotropy, continued from the converged state, 2 runs (10 atoms, 256 k-points, spin-polarised): 79 s and 4.7 min (2,048-point k-mesh for the non-self-consistent bands) on 8 vCPUs (Intel Xeon).", "Together these used 53 vCPU-minutes."]}}